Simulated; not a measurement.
{"formula": "K2O2", "space_group": "Cmce", "property": "relaxed structure and ground state", "method": {"name": "MS2", "program": "VASP 6.6.1", "in_general": "The crystal is relaxed with density functional theory in VASP, a plane-wave PAW code, using MS2, a meta-GGA functional, with spin. DFT starts from a learned potential's guess (PET-MAD or PET-OMat) where that lies near the starting structure, and from the starting structure too where the guess goes far. A few collinear magnetic orders are tried wherever a moment survives, and the relaxation keeps the starting symmetry unless such an order lowers it. All this is at 0 K, for perfectly ordered crystals, without zero-point energy, spin–orbit coupling, a Hubbard U or long-range dispersion forces. VASP gives the energies, forces and stresses, and our own optimiser moves the atoms and the cell, with the stress corrected for the finite cutoff. In our tests, runs on one structure settled in states up to 0.17 eV per atom apart, and volumes were up to 8% too small."}, "notes": ["Its formula, as written here, counts as 2 formula units."], "values": {"volume_Å3_per_atom": 18.92, "density_g_per_cm3": 2.42, "formation_energy_eV_per_atom": -1.139, "band_gap_eV": 2.98, "least_direct_gap_eV": 3.06, "magnetic_order": "none"}, "structure": {"cell": {"a": 6.716, "b": 6.987, "c": 6.453}, "sites": [["K", "8e", 0.25, 0.1573, 0.25], ["O", "8f", 0, 0.0888, 0.57]], "relaxed_in": "MS2", "starting_structure": "a measured one from the Crystallography Open Database", "before_relaxation": {"space_group": "Cmce", "cell": {"a": 6.736, "b": 7.001, "c": 6.479}, "sites": [["K", "8e", 0.25, 0.16, 0.25], ["O", "8f", 0, 0.088, 0.566]]}}, "measured": ["Measured at an unlisted temperature: a = 6.736 Å, b = 7.001 Å and c = 6.479 Å (Wyckoff, Crystal Structures, volume 1, 1963; COD 9008989). The relaxed volume is 0.9% smaller. In the measured cell, the relaxed fractional coordinates put every atom within 0.03 Å of its measured place."], "notes_on_the_results": {"notes": ["Relaxed K₂O₂ (its formula unit is taken as KO): space group Cmce, 8 atoms in the primitive cell, 18.92 Å³ per atom, 2.42 g/cm³", "Neighbours: K has 6 O (2 at 2.67 and 4 at 2.70 Å). O has 1 O at 1.54 Å and 6 K (2 at 2.67 and 4 at 2.70 Å). The shortest K–K distance is 3.36 Å.", "Formation energy: −1.139 eV per atom, from bcc K (space group Im-3m) and O₂ molecules.", "Magnetism: no moments survive from a start with parallel spins.", "Band gap (MS2): 2.98 eV, indirect, from the zone-boundary point k = (0, 1, 0) to a point near k = (0, 0.33, 0). The least direct gap is 3.06 eV, at a point near k = (0, 0.33, 0). Here k is in the reciprocal axes of the conventional cell."]}, "run_times": {"this_calculation": ["VASP, MS2 single point, 2 runs (8 atoms): 54 s (32 k-points, spin-polarised, light settings) and 61 s (144 k-points) on 4 vCPUs (AMD EPYC).", "The learned potential PET-OMat, finite-difference Hessian to precondition DFT's relaxation (8 atoms): 11 s on 4 vCPUs (AMD EPYC).", "VASP, MS2 relaxation (8 atoms, 32 k-points, 4 steps): 1.8 min on 4 vCPUs (AMD EPYC).", "VASP, MS2 single point with band energies (8 atoms, 72 k-points, bands at 104 k-points): 3.9 min on 4 vCPUs (AMD EPYC).", "Together these used 31 vCPU-minutes."]}}